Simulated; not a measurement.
{"material": "IrO₂ on InAs(110)", "family": "semiconductors under one contact", "design": {"semiconductor": "InAs", "face": "(110)", "contact": "IrO2"}, "name": "IrO₂ on InAs(110)", "semiconductor": "InAs", "semiconductor_face": "(110)", "contact": "IrO2", "contact_structure": "rutile type", "contact_space_group": "P4_2/mnm", "spin": "none, so any magnetic order is left out", "terminating_element": null, "segregated_element": null, "method": "Periodic cells of alternating semiconductor and contact, each with two interfaces and its own orientation of the contact, which takes the strain. The learned potential PET-MAD chose each cell's endings and arrangement. Our DFT code then relaxed all but the semiconductor's middle in r²SCAN (PAW, 480 eV). A barrier joins r²SCAN's Fermi level to the bulk's HSE06 band edges through the electrostatic potential in that middle, with spin–orbit coupling in the valence edge. It and the interface energy are means of the cell's two interfaces. The interface energy is against the bulk semiconductor and the strained contact, whose strain energy is the learned potential's, at the chemical potentials given, which are in the middle of any range that is left free, and against the pure element for any added atoms. That with no reservoir has each cell at the potentials that favour it least, of those that the two crystals allow. A relaxation has settled once its forces are under 0.12 eV/Å and the next step promises under 0.03 eV, or once they are under 0.35 eV/Å and two steps have gained under 0.03 eV.", "check_against_measurements": {"summary": "The calculated electron barriers were compared with 84 published values, for cleanly laid metals and a few silicides on 16 semiconductors, and their difference between two semiconductors under one contact was 0.42 eV off (root mean square), or 0.38 eV without two partly finished cases. Diamond, SiC, GaN and ZnO were then set aside, as their barriers had been 0.6 to 1.2 eV off in separate checks of changing the contact, and on the other eleven it was 0.30 eV off, against 0.58 eV for predicting none, with barriers that were 0.16 eV too low on average, and nearly 0.4 eV on ZnS, ZnTe and CdTe. The difference between two contacts on one III–V crystal was worse than predicting none, and so was that between two nitrides or other such compounds on Si or Ge. On Ge, counting a later comparison, six of the seven contacts that were calculated under 0.35 eV measure 0.49 to 0.60. The ordered alloys, InAs, GaSb, AlSb, AlP, BP, BAs, BeTe, CdSe, the polar faces of CdS, compound contacts on any of these but Si and Ge, hole barriers, interface energies and the effect of changing the face are unchecked.", "properties": {"electron barrier": {"bar": "missed, with an error in a change of 0.42 eV, against a bar of 0.40 and 1.50 for predicting no change, once two partly finished cases are counted", "least_change_taken_as_resolved": "0.45 eV"}}, "failed": {"a barrier's change between two contacts on one III–V crystal": "an error in a change of 0.22 eV, against a bar of 0.40 and 0.17 for predicting no change", "a barrier's change between two nitrides or other such compounds on Si or Ge": "an error in a change of 0.36 eV, against a bar of 0.40 and 0.26 for predicting no change"}}, "notes": ["arsenic's chemical potential is against its layers as r²SCAN relaxed them, which lie much further apart than in grey arsenic", "every interface is clean and at 0 K; the search lets the outer 3 to 4 Å of each crystal mix, which for a reactive metal can take up most or all of the contact, as that may be only 11 Å thick", "the search is short and can miss the lowest arrangement, and the barriers have no image lowering or band bending", "the k-mesh is shifted to leave out the zone's centre, so states at a band's very edge aren't sampled; a negative barrier means that the Fermi level lies in the band, and its size is rough", "VASP supplied the band edges' small steps from the k-mesh to the true extrema, and the spin–orbit shift"], "caution": "Some of these results are doubtful; see the notes after them.", "electron_barrier_eV": -0.43, "hole_barrier_eV": 0.68, "hse06_band_gap_eV": 0.25, "interface_energy_J_per_m2": -1.39, "interface_energy_with_no_reservoir_J_per_m2": -0.08, "values_are": "means over the cells", "cells_without_a_result": 0, "barrier_standard_error_eV": 0.59, "barrier_standard_error_is": "from the difference between a cell's two interfaces", "chemical_potentials_against_the_elements_eV": {"In": -0.39, "As": -0.39, "Ir": -1.42, "O": -0.71}, "cells": [{"contact_face": "(100)", "contact_strains_percent": [-3.4, -3.8], "area_angstrom2": 52.8, "formula": "As24In26Ir20O51", "electron_barrier_eV": -0.43, "hole_barrier_eV": 0.68, "interface_energy_J_per_m2": -1.39, "rough_electron_barriers_at_the_semiconductors_upper_and_lower_faces_from_the_field_in_its_middle_eV": [0.16, -1.02], "k_mesh": [4, 4, 1], "largest_force_eV_per_angstrom": 0.112, "relaxation_settled": true, "thickest_mixed_layer_angstrom": 1.7, "contact_atoms": 71, "contact_atoms_over_3.6_angstrom_from_the_semiconductors": 40, "structure_from_the_learned_potential": {"lattice_angstrom": [[4.319, 6.108, 0.0], [-4.319, 6.108, 0.0], [-0.02, -2.538, 39.772]], "species": ["O", "O", "O", "O", "O", "O", "O", "O", "Ir", "Ir", "Ir", "Ir", "O", "O", "O", "O", "O", "O", "O", "O", "As", "As", "In", "In", "O", "In", "As", "As", "In", "As", "In", "In", "As", "In", "As", "In", "As", "In", "As", "In", "As", "In", "As", "In", "As", "In", "As", "In", "As", "In", "As", "In", "As", "In", "As", "In", "As", "As", "In", "As", "In", "In", "As", "As", "In", "As", "As", "O", "O", "In", "In", "In", "In", "O", "O", "O", "O", "O", "O", "O", "O", "Ir", "Ir", "Ir", "Ir", "O", "O", "O", "O", "O", "O", "O", "O", "Ir", "Ir", "Ir", "Ir", "O", "O", "O", "O", "O", "O", "O", "O", "Ir", "Ir", "Ir", "Ir", "O", "O", "O", "O", "O", "O", "O", "O", "Ir", "Ir", "Ir", "Ir"], "cartesian_positions_angstrom": [[-1.67, 4.503, -16.257], [-1.634, 7.53, -16.255], [2.679, 7.512, -16.24], [2.692, 4.528, -16.224], [0.446, 2.982, -15.674], [0.454, 9.058, -15.651], [0.527, 6.015, -15.549], [-3.736, 6.033, -15.535], [-0.44, 4.501, -14.768], [-0.39, 1.445, -14.743], [-0.429, 7.533, -14.738], [-0.364, 10.609, -14.73], [-1.482, 9.103, -13.974], [-1.505, 2.926, -13.952], [-1.29, 6.002, -13.719], [3.325, 6.034, -13.583], [0.75, 4.482, -13.132], [0.721, 1.746, -13.061], [0.819, 10.357, -13.039], [0.698, 7.616, -12.967], [1.731, 3.131, -12.597], [1.756, 8.958, -12.531], [-3.776, 6.07, -11.898], [-0.289, 6.032, -11.816], [-2.017, 6.982, -10.964], [-2.076, 8.815, -9.807], [-0.132, 10.723, -9.755], [0.174, 4.528, -9.703], [-2.163, 3.38, -9.499], [2.153, 7.66, -7.624], [0.021, 6.095, -7.534], [4.29, 6.106, -7.532], [-2.155, 7.572, -7.52], [-2.16, 9.162, -5.399], [0.0, 10.689, -5.399], [-2.16, 3.054, -5.399], [0.0, 4.581, -5.399], [-4.319, 6.108, -3.239], [-2.16, 7.635, -3.239], [0.0, 6.108, -3.239], [2.16, 7.635, -3.239], [2.16, 3.054, -1.08], [0.0, 10.689, -1.08], [-2.16, 3.054, -1.08], [0.0, 4.581, -1.08], [-4.319, 6.108, 1.08], [-2.16, 7.635, 1.08], [0.0, 6.108, 1.08], [2.16, 7.635, 1.08], [-2.16, 9.162, 3.239], [0.0, 10.689, 3.239], [-2.16, 3.054, 3.239], [0.0, 4.581, 3.239], [-4.319, 6.108, 5.399], [-2.16, 7.635, 5.399], [0.0, 6.108, 5.399], [2.16, 7.635, 5.399], [0.031, 10.573, 7.423], [2.127, 3.091, 7.494], [-0.028, 4.624, 7.625], [2.211, 9.109, 7.655], [-4.145, 5.956, 9.53], [-2.123, 7.65, 9.586], [2.305, 7.375, 9.76], [0.068, 5.987, 9.951], [1.512, 3.389, 11.016], [-3.046, 4.593, 11.438], [2.42, 7.871, 11.465], [0.104, 5.8, 12.023], [-0.605, 3.487, 12.681], [-0.766, 9.663, 12.728], [1.689, 6.626, 13.118], [-2.449, 6.413, 13.154], [-1.43, 8.033, 13.909], [2.789, 5.07, 13.968], [2.848, 8.124, 14.006], [-1.501, 4.843, 14.131], [0.427, 9.59, 14.713], [0.539, 3.471, 14.769], [-3.759, 6.555, 14.839], [0.553, 6.531, 14.904], [-0.436, 11.131, 15.595], [-0.41, 1.966, 15.609], [-0.433, 8.062, 15.613], [-0.392, 4.977, 15.648], [-1.358, 9.599, 16.436], [2.972, 6.549, 16.476], [-1.32, 3.466, 16.488], [-1.342, 6.517, 16.482], [-3.515, 5.0, 17.128], [0.824, 1.955, 17.142], [0.791, 8.072, 17.157], [0.839, 5.006, 17.158], [-2.583, 6.53, 17.97], [1.752, 3.482, 17.975], [1.741, 6.543, 17.978], [1.731, 9.591, 17.976], [2.661, 5.014, 18.826], [2.649, 8.069, 18.831], [-1.668, 5.006, 18.825], [-1.662, 8.052, 18.821], [-3.827, 6.535, 19.473], [0.502, 3.479, 19.479], [0.497, 6.535, 19.479], [0.485, 9.593, 19.475], [-0.419, 11.121, 20.332], [-0.418, 1.953, 20.328], [-0.418, 5.006, 20.325], [-0.42, 8.06, 20.328], [2.993, 6.536, 21.187], [-1.338, 3.479, 21.169], [-1.315, 6.534, 21.189], [-1.333, 9.588, 21.183], [-3.484, 5.019, 21.827], [0.833, 1.954, 21.825], [0.827, 4.998, 21.823], [0.825, 8.06, 21.828], [-2.566, 6.545, 22.685], [1.74, 3.48, 22.689], [1.736, 6.527, 22.679], [1.742, 9.593, 22.677]]}, "structure_relaxed_in_r2scan": {"lattice_angstrom": [[4.319, 6.108, 0.0], [-4.319, 6.108, 0.0], [-0.009, -2.549, 39.793]], "species": ["O", "O", "O", "O", "O", "O", "O", "O", "Ir", "Ir", "Ir", "Ir", "O", "O", "O", "O", "O", "O", "O", "O", "As", "As", "In", "In", "O", "In", "As", "As", "In", "As", "In", "In", "As", "In", "As", "In", "As", "In", "As", "In", "As", "In", "As", "In", "As", "In", "As", "In", "As", "In", "As", "In", "As", "In", "As", "In", "As", "As", "In", "As", "In", "In", "As", "As", "In", "As", "As", "O", "O", "In", "In", "In", "In", "O", "O", "O", "O", "O", "O", "O", "O", "Ir", "Ir", "Ir", "Ir", "O", "O", "O", "O", "O", "O", "O", "O", "Ir", "Ir", "Ir", "Ir", "O", "O", "O", "O", "O", "O", "O", "O", "Ir", "Ir", "Ir", "Ir", "O", "O", "O", "O", "O", "O", "O", "O", "Ir", "Ir", "Ir", "Ir"], "cartesian_positions_angstrom": [[-1.675, 4.515, -16.264], [-1.644, 7.547, -16.258], [2.67, 7.522, -16.241], [2.682, 4.542, -16.221], [0.438, 2.998, -15.692], [0.45, 9.072, -15.671], [0.549, 6.029, -15.542], [-3.711, 6.046, -15.539], [-0.436, 4.518, -14.768], [-0.376, 1.454, -14.751], [-0.422, 7.547, -14.742], [-0.348, 10.626, -14.734], [-1.48, 9.126, -14.011], [-1.515, 2.936, -14.008], [-1.307, 6.02, -13.717], [3.307, 6.046, -13.571], [0.738, 4.492, -13.117], [0.736, 1.768, -13.072], [0.841, 10.371, -13.032], [0.707, 7.637, -12.977], [1.749, 3.15, -12.638], [1.786, 8.963, -12.573], [-3.765, 6.088, -11.951], [-0.294, 6.056, -11.844], [-2.023, 6.964, -10.934], [-2.08, 8.802, -9.807], [-0.146, 10.729, -9.784], [0.175, 4.531, -9.716], [-2.171, 3.398, -9.498], [2.145, 7.652, -7.608], [0.008, 6.073, -7.554], [4.283, 6.074, -7.562], [-2.167, 7.564, -7.502], [-2.16, 9.162, -5.399], [0.0, 10.689, -5.399], [-2.16, 3.054, -5.399], [0.0, 4.581, -5.399], [-4.319, 6.108, -3.239], [-2.16, 7.635, -3.239], [0.0, 6.108, -3.239], [2.16, 7.635, -3.239], [2.16, 3.054, -1.08], [0.0, 10.689, -1.08], [-2.16, 3.054, -1.08], [0.0, 4.581, -1.08], [-4.319, 6.108, 1.08], [-2.16, 7.635, 1.08], [0.0, 6.108, 1.08], [2.16, 7.635, 1.08], [-2.16, 9.162, 3.239], [0.0, 10.689, 3.239], [-2.16, 3.054, 3.239], [0.0, 4.581, 3.239], [-4.319, 6.108, 5.399], [-2.16, 7.635, 5.399], [0.0, 6.108, 5.399], [2.16, 7.635, 5.399], [0.043, 10.58, 7.397], [2.129, 3.102, 7.506], [-0.032, 4.629, 7.605], [2.212, 9.103, 7.668], [-4.098, 5.999, 9.494], [-2.069, 7.663, 9.584], [2.312, 7.348, 9.757], [0.088, 5.929, 9.973], [1.46, 3.364, 11.051], [-3.09, 4.599, 11.422], [2.449, 7.83, 11.465], [0.057, 5.818, 12.05], [-0.672, 3.48, 12.692], [-0.791, 9.672, 12.73], [1.668, 6.622, 13.122], [-2.476, 6.445, 13.144], [-1.428, 8.042, 13.909], [2.784, 5.068, 13.974], [2.832, 8.11, 14.015], [-1.518, 4.884, 14.122], [0.437, 9.59, 14.731], [0.511, 3.481, 14.764], [-3.761, 6.546, 14.861], [0.54, 6.531, 14.913], [-0.443, 11.125, 15.608], [-0.42, 1.965, 15.624], [-0.444, 8.068, 15.627], [-0.417, 4.985, 15.655], [-1.364, 9.599, 16.427], [2.976, 6.546, 16.478], [-1.326, 3.47, 16.478], [-1.342, 6.522, 16.49], [-3.509, 5.0, 17.126], [0.828, 1.957, 17.134], [0.802, 8.071, 17.15], [0.837, 5.01, 17.153], [-2.587, 6.532, 17.965], [1.754, 3.481, 17.963], [1.741, 6.54, 17.972], [1.737, 9.59, 17.97], [2.647, 5.012, 18.835], [2.639, 8.069, 18.837], [-1.681, 5.008, 18.834], [-1.677, 8.054, 18.83], [-3.833, 6.535, 19.473], [0.501, 3.48, 19.475], [0.493, 6.537, 19.478], [0.484, 9.593, 19.476], [-0.418, 11.12, 20.342], [-0.417, 1.955, 20.334], [-0.417, 5.009, 20.332], [-0.42, 8.061, 20.336], [3.006, 6.537, 21.207], [-1.326, 3.482, 21.188], [-1.304, 6.536, 21.21], [-1.323, 9.589, 21.205], [-3.462, 5.02, 21.829], [0.854, 1.956, 21.826], [0.85, 5.001, 21.824], [0.848, 8.062, 21.828], [-2.561, 6.547, 22.699], [1.744, 3.48, 22.705], [1.742, 6.527, 22.692], [1.748, 9.594, 22.689]]}}], "notes_on_the_results": {"notes": ["at electron barriers under 0.11 eV the Fermi level is inside r²SCAN's own conduction band, whose electrons may hold the barrier up", "in its cell the two crystals have mixed, so the interface isn't abrupt: the barrier there is that of the mixed layer found, and not of the contact's own crystal and face, and the interface energy includes the heat of that reaction, as far as this thin cell and short search let it go", "the search could add or remove atoms at the chemical potentials given, as if from a reservoir, and the interface energy includes what that gained; had the two crystals been their only source, with pure elements left over, the same cells would give −0.08 J/m², or less if those elements reacted in turn"]}, "run_times": ["structure search with the learned potential PET-MAD, 6 runs (116 to 186 atoms): 706 to 2,439 s each on 16 vCPUs (AMD EPYC).", "r²SCAN relaxation in our DFT code (121 atoms): 115 s on 16 vCPUs (AMD EPYC).", "r²SCAN single point in our DFT code (121 atoms): 372 s on 16 vCPUs (AMD EPYC)."]}